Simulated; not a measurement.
{"material": "amorphous Ca₀.₇Ta₀.₃O₁.₄₅ on GaN", "family": "amorphous insulators on GaN and silicon carbide", "design": {"channel": "GaN", "host": "Ca", "guest": "Ta", "share": 0.3, "nitrogen": 0}, "what": "one periodic stack of amorphous Ca₀.₇Ta₀.₃O₁.₄₅ and GaN(0001), with two interfaces", "formula": "Ca32Ga120Ta14H18N120O76", "method": "Quenched from the melt with the learned potential PET-MAD, and partly relaxed in r²SCAN with the channel's inner planes held. The barriers use this stack's line-up, HSE06 edges for the channel, and dielectric-dependent PBE0 edges for the vibrating glass. The channel is two mirrored halves, whose backs are capped with hydrogen and face each other across a gap.", "check_against_measurements": {"summary": "Barriers for holes were compared with 18 photoemission values from three groups, mostly of simple oxides on GaN. A change of insulator within one group's values was 0.63 eV off, against 1.03 eV for predicting no change, but among the metal oxides alone it was hardly better than predicting no change. Barriers for electrons failed the same check (1.6 eV off, no better than no change), and oxynitrides, the interface's own dipole and the other properties are unchecked.", "properties": {"barrier for holes": {"bar": "missed, with an error in a change of 0.63 eV, where 0.5 was allowed and predicting no change gives 1.03", "least_change_taken_as_resolved": "0.65 eV"}}, "failed": {"barrier for electrons": "an error in a change of 1.63 eV, against a bar of 0.50 and 1.60 for predicting no change"}}, "known_limit": "Against 12 measured cases on GaN and SiC, ten of this method's conduction edges were within about 0.8 eV, as often high as low. MgO's was about 3 eV too low, and that of an oxide of Al and Ti 1.5 eV too high. So a change in the barrier for electrons between insulators was no better than predicting none.", "caveats": ["By our own rule, a cell is partly crystallised if its cations' strongest Bragg peak is over half a perfect crystal's. Glassy ones have 0.15 to 0.4 of it, and some lie between.", "The hybrid's gaps of these glasses can miss those of real films by about 2 eV either way. Silica's is 9.9 eV against a measured 8.9 (Afanas'ev and Stesmans, 2000), and MgO's barriers on GaN are 2.3 eV for holes and 0.1 for electrons, against a measured 1.2 and 2.8 (Supardan and colleagues, 2019)."], "quench_ps": 13.8, "partly_crystallised": false, "strongest_bragg_peak_of_the_cations": 0.249, "barriers_ev": {"electrons": 1.576, "holes": 1.203}, "r2scan_gap_at_one_k_point_ev": 1.939, "largest_force_left_ev_angstrom": 0.072, "structure_from_learned_potential": {"lattice_angstrom": [[9.567, 5.524, 0.0], [-9.567, 5.524, 0.0], [0.0, 0.0, 51.239]], "sites_fractional": [["Ga", 0.991, 0.4931, 0.5491], ["Ga", 0.1652, 0.8353, 0.5484], ["Ga", 0.9977, 0.0001, 0.5483], ["Ga", 0.1672, 0.3397, 0.548], ["Ga", 0.3252, 0.6674, 0.5491], ["Ga", 0.3299, 0.1676, 0.5501], ["Ga", 0.4931, 0.4985, 0.5492], ["Ga", 0.6626, 0.8307, 0.5458], ["Ga", 0.5006, 0.9948, 0.5458], ["Ga", 0.6549, 0.3305, 0.55], ["Ga", 0.8309, 0.6634, 0.5402], ["Ga", 0.8303, 0.1638, 0.5483], ["N", 0.1555, 0.6647, 0.5354], ["N", 0.3331, 0.001, 0.5361], ["N", 0.1642, 0.1667, 0.536], ["N", 0.3337, 0.5054, 0.5349], ["N", 0.4954, 0.8272, 0.5337], ["N", 0.4929, 0.333, 0.5355], ["N", 0.6627, 0.6626, 0.5349], ["N", 0.832, 0.9991, 0.5349], ["N", 0.6658, 0.1689, 0.5358], ["N", 0.8236, 0.4932, 0.5349], ["N", 0.9974, 0.8336, 0.5349], ["N", 0.9943, 0.33, 0.5353], ["Ga", 0.1654, 0.6662, 0.4976], ["Ga", 0.3334, 0.001, 0.4975], ["Ga", 0.1674, 0.1675, 0.4977], ["Ga", 0.3336, 0.5012, 0.4974], ["Ga", 0.4983, 0.8317, 0.4964], ["Ga", 0.499, 0.3332, 0.4977], ["Ga", 0.6637, 0.6654, 0.4962], ["Ga", 0.8339, 0.0008, 0.497], ["Ga", 0.6673, 0.1677, 0.4974], ["Ga", 0.8323, 0.4965, 0.4965], ["Ga", 0.002, 0.8355, 0.4962], ["Ga", 0.9995, 0.3328, 0.4974], ["N", 0.0, 0.5, 0.4844], ["N", 0.1667, 0.8333, 0.4844], ["N", 0.0, 0.0, 0.4844], ["N", 0.1667, 0.3333, 0.4844], ["N", 0.3333, 0.6667, 0.4844], ["N", 0.3333, 0.1667, 0.4844], ["N", 0.5, 0.5, 0.4844], ["N", 0.6667, 0.8333, 0.4844], ["N", 0.5, 0.0, 0.4844], ["N", 0.6667, 0.3333, 0.4844], ["N", 0.8333, 0.6667, 0.4844], ["N", 0.8333, 0.1667, 0.4844], ["Ga", 0.0, 0.5, 0.4462], ["Ga", 0.1667, 0.8333, 0.4462], ["Ga", 0.0, 0.0, 0.4462], ["Ga", 0.1667, 0.3333, 0.4462], ["Ga", 0.3333, 0.6667, 0.4462], ["Ga", 0.3333, 0.1667, 0.4462], ["Ga", 0.5, 0.5, 0.4462], ["Ga", 0.6667, 0.8333, 0.4462], ["Ga", 0.5, 0.0, 0.4462], ["Ga", 0.6667, 0.3333, 0.4462], ["Ga", 0.8333, 0.6667, 0.4462], ["Ga", 0.8333, 0.1667, 0.4462], ["N", 0.1667, 0.6667, 0.4337], ["N", 0.3333, 1.0, 0.4337], ["N", 0.1667, 0.1667, 0.4337], ["N", 0.3333, 0.5, 0.4337], ["N", 0.5, 0.8333, 0.4337], ["N", 0.5, 0.3333, 0.4337], ["N", 0.6667, 0.6667, 0.4337], ["N", 0.8333, 1.0, 0.4337], ["N", 0.6667, 0.1667, 0.4337], ["N", 0.8333, 0.5, 0.4337], ["N", 0.0, 0.8333, 0.4337], ["N", 1.0, 0.3333, 0.4337], ["Ga", 0.1667, 0.6667, 0.3955], ["Ga", 0.3333, 1.0, 0.3955], ["Ga", 0.1667, 0.1667, 0.3955], ["Ga", 0.3333, 0.5, 0.3955], ["Ga", 0.5, 0.8333, 0.3955], ["Ga", 0.5, 0.3333, 0.3955], ["Ga", 0.6667, 0.6667, 0.3955], ["Ga", 0.8333, 1.0, 0.3955], ["Ga", 0.6667, 0.1667, 0.3955], ["Ga", 0.8333, 0.5, 0.3955], ["Ga", 0.0, 0.8333, 0.3955], ["Ga", 1.0, 0.3333, 0.3955], ["N", 0.0, 0.5, 0.383], ["N", 0.1667, 0.8333, 0.383], ["N", 0.0, 0.0, 0.383], ["N", 0.1667, 0.3333, 0.383], ["N", 0.3333, 0.6667, 0.383], ["N", 0.3333, 0.1667, 0.383], ["N", 0.5, 0.5, 0.383], ["N", 0.6667, 0.8333, 0.383], ["N", 0.5, 0.0, 0.383], ["N", 0.6667, 0.3333, 0.383], ["N", 0.8333, 0.6667, 0.383], ["N", 0.8333, 0.1667, 0.383], ["Ga", 0.0, 0.5, 0.3448], ["Ga", 0.1667, 0.8333, 0.3448], ["Ga", 0.0, 0.0, 0.3448], ["Ga", 0.1667, 0.3333, 0.3448], ["Ga", 0.3333, 0.6667, 0.3448], ["Ga", 0.3333, 0.1667, 0.3448], ["Ga", 0.5, 0.5, 0.3448], ["Ga", 0.6667, 0.8333, 0.3448], ["Ga", 0.5, 0.0, 0.3448], ["Ga", 0.6667, 0.3333, 0.3448], ["Ga", 0.8333, 0.6667, 0.3448], ["Ga", 0.8333, 0.1667, 0.3448], ["N", 0.1667, 0.6667, 0.3323], ["N", 0.3333, 1.0, 0.3323], ["N", 0.1667, 0.1667, 0.3323], ["N", 0.3333, 0.5, 0.3323], ["N", 0.5, 0.8333, 0.3323], ["N", 0.5, 0.3333, 0.3323], ["N", 0.6667, 0.6667, 0.3323], ["N", 0.8333, 1.0, 0.3323], ["N", 0.6667, 0.1667, 0.3323], ["N", 0.8333, 0.5, 0.3323], ["N", 0.0, 0.8333, 0.3323], ["N", 1.0, 0.3333, 0.3323], ["H", 0.3333, 1.0, 0.3124], ["H", 0.1667, 0.1667, 0.3124], ["H", 0.3333, 0.5, 0.3124], ["H", 0.5, 0.8333, 0.3124], ["H", 0.6667, 0.6667, 0.3124], ["H", 0.6667, 0.1667, 0.3124], ["H", 0.8333, 0.5, 0.3124], ["H", 0.0, 0.8333, 0.3124], ["H", 1.0, 0.3333, 0.3124], ["Ga", 0.0017, 0.5018, 0.9989], ["Ga", 0.1731, 0.8375, 0.9985], ["Ga", 0.0025, 0.9992, 0.9987], ["Ga", 0.1685, 0.3308, 0.9998], ["Ga", 0.3342, 0.6711, 0.0022], ["Ga", 0.338, 0.168, 0.999], ["Ga", 0.5069, 0.5008, 0.003], ["Ga", 0.6666, 0.8322, 0.0004], ["Ga", 0.5064, 0.0001, 0.9996], ["Ga", 0.6706, 0.3389, 0.0032], ["Ga", 0.8369, 0.6676, 0.0006], ["Ga", 0.8361, 0.1656, 0.9983], ["N", 0.1657, 0.6661, 0.0123], ["N", 0.3402, 0.0024, 0.0122], ["N", 0.1693, 0.1671, 0.0122], ["N", 0.3346, 0.5004, 0.0121], ["N", 0.5021, 0.8335, 0.0134], ["N", 0.5014, 0.3338, 0.014], ["N", 0.6716, 0.6697, 0.0133], ["N", 0.8346, 0.9996, 0.012], ["N", 0.6724, 0.1698, 0.0121], ["N", 0.8398, 0.5036, 0.0136], ["N", 0.0042, 0.834, 0.0122], ["N", 0.0024, 0.3339, 0.0107], ["Ga", 0.1656, 0.6668, 0.0505], ["Ga", 0.3342, 0.0002, 0.0501], ["Ga", 0.1671, 0.1663, 0.0502], ["Ga", 0.3329, 0.4996, 0.0508], ["Ga", 0.5007, 0.8339, 0.0511], ["Ga", 0.4992, 0.3323, 0.0515], ["Ga", 0.6682, 0.6679, 0.0511], ["Ga", 0.8342, 0.0002, 0.0501], ["Ga", 0.6675, 0.1663, 0.0505], ["Ga", 0.835, 0.5013, 0.0512], ["Ga", 0.0011, 0.8339, 0.0501], ["Ga", 1.0, 0.3334, 0.0499], ["N", 0.0, 0.5, 0.0632], ["N", 0.1667, 0.8333, 0.0632], ["N", 0.0, 0.0, 0.0632], ["N", 0.1667, 0.3333, 0.0632], ["N", 0.3333, 0.6667, 0.0632], ["N", 0.3333, 0.1667, 0.0632], ["N", 0.5, 0.5, 0.0632], ["N", 0.6667, 0.8333, 0.0632], ["N", 0.5, 0.0, 0.0632], ["N", 0.6667, 0.3333, 0.0632], ["N", 0.8333, 0.6667, 0.0632], ["N", 0.8333, 0.1667, 0.0632], ["Ga", 0.0, 0.5, 0.1014], ["Ga", 0.1667, 0.8333, 0.1014], ["Ga", 0.0, 0.0, 0.1014], ["Ga", 0.1667, 0.3333, 0.1014], ["Ga", 0.3333, 0.6667, 0.1014], ["Ga", 0.3333, 0.1667, 0.1014], ["Ga", 0.5, 0.5, 0.1014], ["Ga", 0.6667, 0.8333, 0.1014], ["Ga", 0.5, 0.0, 0.1014], ["Ga", 0.6667, 0.3333, 0.1014], ["Ga", 0.8333, 0.6667, 0.1014], ["Ga", 0.8333, 0.1667, 0.1014], ["N", 0.1667, 0.6667, 0.1139], ["N", 0.3333, 1.0, 0.1139], ["N", 0.1667, 0.1667, 0.1139], ["N", 0.3333, 0.5, 0.1139], ["N", 0.5, 0.8333, 0.1139], ["N", 0.5, 0.3333, 0.1139], ["N", 0.6667, 0.6667, 0.1139], ["N", 0.8333, 1.0, 0.1139], ["N", 0.6667, 0.1667, 0.1139], ["N", 0.8333, 0.5, 0.1139], ["N", 0.0, 0.8333, 0.1139], ["N", 1.0, 0.3333, 0.1139], ["Ga", 0.1667, 0.6667, 0.1521], ["Ga", 0.3333, 1.0, 0.1521], ["Ga", 0.1667, 0.1667, 0.1521], ["Ga", 0.3333, 0.5, 0.1521], ["Ga", 0.5, 0.8333, 0.1521], ["Ga", 0.5, 0.3333, 0.1521], ["Ga", 0.6667, 0.6667, 0.1521], ["Ga", 0.8333, 1.0, 0.1521], ["Ga", 0.6667, 0.1667, 0.1521], ["Ga", 0.8333, 0.5, 0.1521], ["Ga", 0.0, 0.8333, 0.1521], ["Ga", 1.0, 0.3333, 0.1521], ["N", 0.0, 0.5, 0.1646], ["N", 0.1667, 0.8333, 0.1646], ["N", 0.0, 0.0, 0.1646], ["N", 0.1667, 0.3333, 0.1646], ["N", 0.3333, 0.6667, 0.1646], ["N", 0.3333, 0.1667, 0.1646], ["N", 0.5, 0.5, 0.1646], ["N", 0.6667, 0.8333, 0.1646], ["N", 0.5, 0.0, 0.1646], ["N", 0.6667, 0.3333, 0.1646], ["N", 0.8333, 0.6667, 0.1646], ["N", 0.8333, 0.1667, 0.1646], ["Ga", 0.0, 0.5, 0.2028], ["Ga", 0.1667, 0.8333, 0.2028], ["Ga", 0.0, 0.0, 0.2028], ["Ga", 0.1667, 0.3333, 0.2028], ["Ga", 0.3333, 0.6667, 0.2028], ["Ga", 0.3333, 0.1667, 0.2028], ["Ga", 0.5, 0.5, 0.2028], ["Ga", 0.6667, 0.8333, 0.2028], ["Ga", 0.5, 0.0, 0.2028], ["Ga", 0.6667, 0.3333, 0.2028], ["Ga", 0.8333, 0.6667, 0.2028], ["Ga", 0.8333, 0.1667, 0.2028], ["N", 0.1667, 0.6667, 0.2152], ["N", 0.3333, 1.0, 0.2152], ["N", 0.1667, 0.1667, 0.2152], ["N", 0.3333, 0.5, 0.2152], ["N", 0.5, 0.8333, 0.2152], ["N", 0.5, 0.3333, 0.2152], ["N", 0.6667, 0.6667, 0.2152], ["N", 0.8333, 1.0, 0.2152], ["N", 0.6667, 0.1667, 0.2152], ["N", 0.8333, 0.5, 0.2152], ["N", 0.0, 0.8333, 0.2152], ["N", 1.0, 0.3333, 0.2152], ["H", 0.3333, 1.0, 0.2352], ["H", 0.1667, 0.1667, 0.2352], ["H", 0.3333, 0.5, 0.2352], ["H", 0.5, 0.8333, 0.2352], ["H", 0.6667, 0.6667, 0.2352], ["H", 0.6667, 0.1667, 0.2352], ["H", 0.8333, 0.5, 0.2352], ["H", 0.0, 0.8333, 0.2352], ["H", 1.0, 0.3333, 0.2352], ["Ca", 0.5119, 0.1367, 0.8222], ["O", 0.9454, 0.4761, 0.5833], ["O", 0.1754, 0.3696, 0.5822], ["Ca", 0.3252, 0.5376, 0.6087], ["Ca", 0.6005, 0.1713, 0.8867], ["Ca", 0.9189, 0.9505, 0.798], ["Ta", 0.2471, 0.9571, 0.8874], ["O", 0.5, 0.5037, 0.5856], ["O", 0.4206, 0.8526, 0.7437], ["O", 0.8411, 0.1187, 0.7316], ["Ta", 0.4071, 0.1912, 0.7097], ["O", 0.8303, 0.5054, 0.8566], ["O", 0.9693, 0.3524, 0.8255], ["O", 0.4121, 0.7413, 0.6776], ["Ta", 0.4747, 0.3411, 0.6097], ["O", 0.8271, 0.6529, 0.9644], ["O", 0.7653, 0.0527, 0.7988], ["Ta", 0.3233, 0.655, 0.7467], ["O", 0.6755, 0.8279, 0.5813], ["O", 0.0126, 0.9988, 0.9637], ["Ca", 0.6914, 0.6916, 0.6117], ["Ca", 0.9513, 0.6489, 0.7691], ["O", 0.6152, 0.0683, 0.6272], ["Ca", 0.0172, 0.4334, 0.7217], ["O", 0.7361, 0.3432, 0.9193], ["O", 0.1425, 0.6363, 0.753], ["Ca", 0.3549, 0.8489, 0.9381], ["Ca", 0.0264, 0.0783, 0.7317], ["O", 0.4199, 0.5606, 0.9193], ["O", 0.5122, 0.5239, 0.9665], ["Ca", 0.9274, 0.9012, 0.8781], ["O", 0.6278, 0.6848, 0.6697], ["O", 0.374, 0.9338, 0.8021], ["Ca", 0.1505, 0.8274, 0.821], ["O", 0.1616, 0.8639, 0.5842], ["Ca", 0.395, 0.0185, 0.6062], ["O", 0.4717, 0.3651, 0.691], ["O", 0.7006, 0.7887, 0.7791], ["O", 0.8158, 0.1312, 0.5856], ["O", 0.5064, 0.7707, 0.625], ["O", 0.6111, 0.2395, 0.7117], ["Ta", 0.8377, 0.1678, 0.7669], ["Ca", 0.6804, 0.6824, 0.9357], ["O", 0.8018, 0.3865, 0.6551], ["O", 0.8529, 0.8463, 0.7305], ["O", 0.3967, 0.1683, 0.7467], ["O", 0.0604, 0.0475, 0.6367], ["Ca", 0.6064, 0.0284, 0.7197], ["O", 0.6254, 0.485, 0.6291], ["O", 0.9758, 0.4944, 0.9619], ["O", 0.378, 0.0502, 0.8598], ["O", 0.9164, 0.741, 0.6182], ["O", 0.1954, 0.3487, 0.9619], ["Ca", 0.021, 0.8322, 0.9417], ["Ca", 0.1832, 0.1557, 0.9406], ["O", 0.7283, 0.5609, 0.7515], ["Ca", 0.0464, 0.1965, 0.6056], ["O", 0.0319, 0.5711, 0.6877], ["O", 0.3584, 0.1868, 0.9642], ["O", 0.7605, 0.9274, 0.6324], ["Ca", 0.2224, 0.7653, 0.6687], ["Ca", 0.1104, 0.6547, 0.6032], ["Ta", 0.7172, 0.9897, 0.9418], ["O", 0.3839, 0.0422, 0.6875], ["O", 0.1202, 0.0044, 0.9046], ["Ca", 0.5363, 0.1811, 0.9453], ["O", 0.2974, 0.6809, 0.5831], ["Ca", 0.104, 0.4793, 0.7921], ["O", 0.9188, 0.9822, 0.8414], ["Ca", 0.9985, 0.6253, 0.8842], ["Ca", 0.2703, 0.1494, 0.6566], ["O", 0.6216, 0.0245, 0.9158], ["Ca", 0.4116, 0.5378, 0.6943], ["Ta", 0.9905, 0.427, 0.6606], ["O", 0.5267, 0.9724, 0.5805], ["O", 0.7959, 0.9086, 0.9192], ["Ta", 0.5828, 0.8195, 0.6594], ["O", 0.3461, 0.6192, 0.7808], ["O", 0.0708, 0.8688, 0.7836], ["O", 0.906, 0.3638, 0.7644], ["O", 0.2446, 0.4995, 0.7237], ["O", 0.1902, 0.8374, 0.9636], ["O", 0.6499, 0.8252, 0.9638], ["O", 0.3926, 0.0652, 0.9123], ["Ca", 0.6384, 0.3126, 0.757], ["O", 0.0034, 0.3084, 0.6857], ["O", 0.2051, 0.9041, 0.6348], ["Ta", 0.0638, 0.9135, 0.6124], ["O", 0.1464, 0.5685, 0.641], ["O", 0.8702, 0.6329, 0.9175], ["O", 0.2128, 0.7861, 0.9025], ["O", 0.8369, 0.1467, 0.9618], ["O", 0.7059, 0.2193, 0.847], ["O", 0.6774, 0.3735, 0.9678], ["Ta", 0.356, 0.52, 0.9522], ["Ca", 0.5427, 0.8883, 0.7859], ["O", 0.3348, 0.6665, 0.965], ["O", 0.6748, 0.9951, 0.6782], ["Ta", 0.8244, 0.4861, 0.9443], ["O", 0.5402, 0.9982, 0.9644], ["O", 0.3247, 0.3414, 0.6283], ["O", 0.6808, 0.35, 0.8034], ["O", 0.9513, 0.2775, 0.635], ["O", 0.0837, 0.8324, 0.8633], ["O", 0.0046, 0.9929, 0.5844], ["Ta", 0.8327, 0.4127, 0.8271], ["Ca", 0.7866, 0.3111, 0.6091], ["O", 0.2114, 0.1387, 0.7037], ["Ca", 0.6028, 0.1632, 0.6647], ["Ca", 0.2883, 0.9454, 0.7636], ["Ca", 0.6861, 0.5016, 0.6694], ["O", 0.4687, 0.204, 0.6345], ["O", 0.6197, 0.3196, 0.5852], ["Ta", 0.6963, 0.7118, 0.7471], ["Ta", 0.6645, 0.9681, 0.6033], ["Ca", 0.8485, 0.1329, 0.8379], ["O", 0.3375, 0.1743, 0.5862], ["Ca", 0.9047, 0.0975, 0.6617], ["O", 0.985, 0.585, 0.8089], ["O", 0.0052, 0.1536, 0.7723], ["O", 0.5214, 0.6685, 0.732], ["O", 0.6383, 0.1058, 0.7625]]}, "structure_after_r2scan": {"lattice_angstrom": [[9.567, 5.524, 0.0], [-9.567, 5.524, 0.0], [0.0, 0.0, 51.239]], "sites_fractional": [["Ga", 0.9921, 0.4953, 0.549], ["Ga", 0.1652, 0.8362, 0.5482], ["Ga", 0.9978, 0.9998, 0.548], ["Ga", 0.1661, 0.337, 0.5489], ["Ga", 0.3263, 0.6673, 0.5491], ["Ga", 0.3308, 0.168, 0.5501], ["Ga", 0.4938, 0.4971, 0.5487], ["Ga", 0.6632, 0.8312, 0.5451], ["Ga", 0.5003, 0.996, 0.5457], ["Ga", 0.6554, 0.3285, 0.5486], ["Ga", 0.8311, 0.6631, 0.5403], ["Ga", 0.8269, 0.1627, 0.5488], ["N", 0.1575, 0.666, 0.5355], ["N", 0.3331, 0.0016, 0.536], ["N", 0.1648, 0.1661, 0.536], ["N", 0.3323, 0.5032, 0.5354], ["N", 0.4955, 0.828, 0.5338], ["N", 0.4931, 0.3323, 0.5351], ["N", 0.6628, 0.6626, 0.5347], ["N", 0.8324, 0.0003, 0.535], ["N", 0.6653, 0.1673, 0.5351], ["N", 0.8246, 0.4933, 0.5346], ["N", 0.9975, 0.8334, 0.5349], ["N", 0.9938, 0.3296, 0.536], ["Ga", 0.1656, 0.6664, 0.4977], ["Ga", 0.3335, 0.0012, 0.4975], ["Ga", 0.1676, 0.1678, 0.4979], ["Ga", 0.3331, 0.5007, 0.4976], ["Ga", 0.4981, 0.8318, 0.4965], ["Ga", 0.4986, 0.3329, 0.4975], ["Ga", 0.6638, 0.6653, 0.4962], ["Ga", 0.8342, 0.0015, 0.497], ["Ga", 0.6673, 0.1672, 0.4972], ["Ga", 0.8325, 0.4967, 0.4965], ["Ga", 0.0019, 0.8354, 0.4963], ["Ga", 0.9994, 0.3326, 0.4978], ["N", 0.0, 0.5, 0.4844], ["N", 0.1667, 0.8333, 0.4844], ["N", 0.0, 0.0, 0.4844], ["N", 0.1667, 0.3333, 0.4844], ["N", 0.3333, 0.6667, 0.4844], ["N", 0.3333, 0.1667, 0.4844], ["N", 0.5, 0.5, 0.4844], ["N", 0.6667, 0.8333, 0.4844], ["N", 0.5, 0.0, 0.4844], ["N", 0.6667, 0.3333, 0.4844], ["N", 0.8333, 0.6667, 0.4844], ["N", 0.8333, 0.1667, 0.4844], ["Ga", 0.0, 0.5, 0.4462], ["Ga", 0.1667, 0.8333, 0.4462], ["Ga", 0.0, 0.0, 0.4462], ["Ga", 0.1667, 0.3333, 0.4462], ["Ga", 0.3333, 0.6667, 0.4462], ["Ga", 0.3333, 0.1667, 0.4462], ["Ga", 0.5, 0.5, 0.4462], ["Ga", 0.6667, 0.8333, 0.4462], ["Ga", 0.5, 0.0, 0.4462], ["Ga", 0.6667, 0.3333, 0.4462], ["Ga", 0.8333, 0.6667, 0.4462], ["Ga", 0.8333, 0.1667, 0.4462], ["N", 0.1667, 0.6667, 0.4337], ["N", 0.3333, 1.0, 0.4337], ["N", 0.1667, 0.1667, 0.4337], ["N", 0.3333, 0.5, 0.4337], ["N", 0.5, 0.8333, 0.4337], ["N", 0.5, 0.3333, 0.4337], ["N", 0.6667, 0.6667, 0.4337], ["N", 0.8333, 1.0, 0.4337], ["N", 0.6667, 0.1667, 0.4337], ["N", 0.8333, 0.5, 0.4337], ["N", 0.0, 0.8333, 0.4337], ["N", 1.0, 0.3333, 0.4337], ["Ga", 0.1667, 0.6667, 0.3955], ["Ga", 0.3333, 1.0, 0.3955], ["Ga", 0.1667, 0.1667, 0.3955], ["Ga", 0.3333, 0.5, 0.3955], ["Ga", 0.5, 0.8333, 0.3955], ["Ga", 0.5, 0.3333, 0.3955], ["Ga", 0.6667, 0.6667, 0.3955], ["Ga", 0.8333, 1.0, 0.3955], ["Ga", 0.6667, 0.1667, 0.3955], ["Ga", 0.8333, 0.5, 0.3955], ["Ga", 0.0, 0.8333, 0.3955], ["Ga", 1.0, 0.3333, 0.3955], ["N", 0.0, 0.5, 0.383], ["N", 0.1667, 0.8333, 0.383], ["N", 0.0, 0.0, 0.383], ["N", 0.1667, 0.3333, 0.383], ["N", 0.3333, 0.6667, 0.383], ["N", 0.3333, 0.1667, 0.383], ["N", 0.5, 0.5, 0.383], ["N", 0.6667, 0.8333, 0.383], ["N", 0.5, 0.0, 0.383], ["N", 0.6667, 0.3333, 0.383], ["N", 0.8333, 0.6667, 0.383], ["N", 0.8333, 0.1667, 0.383], ["Ga", 0.0, 0.5, 0.3448], ["Ga", 0.1667, 0.8333, 0.3448], ["Ga", 0.0, 0.0, 0.3448], ["Ga", 0.1667, 0.3333, 0.3448], ["Ga", 0.3333, 0.6667, 0.3448], ["Ga", 0.3333, 0.1667, 0.3448], ["Ga", 0.5, 0.5, 0.3448], ["Ga", 0.6667, 0.8333, 0.3448], ["Ga", 0.5, 0.0, 0.3448], ["Ga", 0.6667, 0.3333, 0.3448], ["Ga", 0.8333, 0.6667, 0.3448], ["Ga", 0.8333, 0.1667, 0.3448], ["N", 0.1667, 0.6667, 0.3323], ["N", 0.3333, 1.0, 0.3323], ["N", 0.1667, 0.1667, 0.3323], ["N", 0.3333, 0.5, 0.3323], ["N", 0.5, 0.8333, 0.3323], ["N", 0.5, 0.3333, 0.3323], ["N", 0.6667, 0.6667, 0.3323], ["N", 0.8333, 1.0, 0.3323], ["N", 0.6667, 0.1667, 0.3323], ["N", 0.8333, 0.5, 0.3323], ["N", 0.0, 0.8333, 0.3323], ["N", 1.0, 0.3333, 0.3323], ["H", 0.3333, 1.0, 0.3124], ["H", 0.1667, 0.1667, 0.3124], ["H", 0.3333, 0.5, 0.3124], ["H", 0.5, 0.8333, 0.3124], ["H", 0.6667, 0.6667, 0.3124], ["H", 0.6667, 0.1667, 0.3124], ["H", 0.8333, 0.5, 0.3124], ["H", 0.0, 0.8333, 0.3124], ["H", 1.0, 0.3333, 0.3124], ["Ga", 0.0026, 0.502, 0.9988], ["Ga", 0.1731, 0.8376, 0.9983], ["Ga", 0.0037, 0.0009, 0.9987], ["Ga", 0.1688, 0.3304, 0.9997], ["Ga", 0.3347, 0.6717, 0.0022], ["Ga", 0.3393, 0.1682, 0.999], ["Ga", 0.5078, 0.5013, 0.0028], ["Ga", 0.667, 0.8322, 0.0003], ["Ga", 0.5074, 0.0003, 0.9995], ["Ga", 0.6717, 0.3399, 0.003], ["Ga", 0.8372, 0.6677, 0.0005], ["Ga", 0.8369, 0.1661, 0.9983], ["N", 0.1664, 0.6667, 0.0123], ["N", 0.3407, 0.0019, 0.0121], ["N", 0.171, 0.168, 0.0122], ["N", 0.3354, 0.5009, 0.012], ["N", 0.5029, 0.8335, 0.0133], ["N", 0.5028, 0.3348, 0.0139], ["N", 0.6721, 0.67, 0.0132], ["N", 0.8349, 0.0, 0.0119], ["N", 0.6733, 0.1706, 0.012], ["N", 0.8411, 0.5043, 0.0135], ["N", 0.0045, 0.8346, 0.012], ["N", 0.0033, 0.3342, 0.0108], ["Ga", 0.1656, 0.667, 0.0504], ["Ga", 0.3342, 0.0001, 0.05], ["Ga", 0.1673, 0.1664, 0.0503], ["Ga", 0.3329, 0.4997, 0.0507], ["Ga", 0.5008, 0.8341, 0.0511], ["Ga", 0.4993, 0.3324, 0.0514], ["Ga", 0.6683, 0.668, 0.0511], ["Ga", 0.8341, 0.0002, 0.0501], ["Ga", 0.6676, 0.1665, 0.0504], ["Ga", 0.8351, 0.5014, 0.0511], ["Ga", 0.0011, 0.834, 0.0501], ["Ga", 0.0, 0.3334, 0.0499], ["N", 0.0, 0.5, 0.0632], ["N", 0.1667, 0.8333, 0.0632], ["N", 0.0, 0.0, 0.0632], ["N", 0.1667, 0.3333, 0.0632], ["N", 0.3333, 0.6667, 0.0632], ["N", 0.3333, 0.1667, 0.0632], ["N", 0.5, 0.5, 0.0632], ["N", 0.6667, 0.8333, 0.0632], ["N", 0.5, 0.0, 0.0632], ["N", 0.6667, 0.3333, 0.0632], ["N", 0.8333, 0.6667, 0.0632], ["N", 0.8333, 0.1667, 0.0632], ["Ga", 0.0, 0.5, 0.1014], ["Ga", 0.1667, 0.8333, 0.1014], ["Ga", 0.0, 0.0, 0.1014], ["Ga", 0.1667, 0.3333, 0.1014], ["Ga", 0.3333, 0.6667, 0.1014], ["Ga", 0.3333, 0.1667, 0.1014], ["Ga", 0.5, 0.5, 0.1014], ["Ga", 0.6667, 0.8333, 0.1014], ["Ga", 0.5, 0.0, 0.1014], ["Ga", 0.6667, 0.3333, 0.1014], ["Ga", 0.8333, 0.6667, 0.1014], ["Ga", 0.8333, 0.1667, 0.1014], ["N", 0.1667, 0.6667, 0.1139], ["N", 0.3333, 1.0, 0.1139], ["N", 0.1667, 0.1667, 0.1139], ["N", 0.3333, 0.5, 0.1139], ["N", 0.5, 0.8333, 0.1139], ["N", 0.5, 0.3333, 0.1139], ["N", 0.6667, 0.6667, 0.1139], ["N", 0.8333, 1.0, 0.1139], ["N", 0.6667, 0.1667, 0.1139], ["N", 0.8333, 0.5, 0.1139], ["N", 0.0, 0.8333, 0.1139], ["N", 1.0, 0.3333, 0.1139], ["Ga", 0.1667, 0.6667, 0.1521], ["Ga", 0.3333, 1.0, 0.1521], ["Ga", 0.1667, 0.1667, 0.1521], ["Ga", 0.3333, 0.5, 0.1521], ["Ga", 0.5, 0.8333, 0.1521], ["Ga", 0.5, 0.3333, 0.1521], ["Ga", 0.6667, 0.6667, 0.1521], ["Ga", 0.8333, 1.0, 0.1521], ["Ga", 0.6667, 0.1667, 0.1521], ["Ga", 0.8333, 0.5, 0.1521], ["Ga", 0.0, 0.8333, 0.1521], ["Ga", 1.0, 0.3333, 0.1521], ["N", 0.0, 0.5, 0.1646], ["N", 0.1667, 0.8333, 0.1646], ["N", 0.0, 0.0, 0.1646], ["N", 0.1667, 0.3333, 0.1646], ["N", 0.3333, 0.6667, 0.1646], ["N", 0.3333, 0.1667, 0.1646], ["N", 0.5, 0.5, 0.1646], ["N", 0.6667, 0.8333, 0.1646], ["N", 0.5, 0.0, 0.1646], ["N", 0.6667, 0.3333, 0.1646], ["N", 0.8333, 0.6667, 0.1646], ["N", 0.8333, 0.1667, 0.1646], ["Ga", 0.0, 0.5, 0.2028], ["Ga", 0.1667, 0.8333, 0.2028], ["Ga", 0.0, 0.0, 0.2028], ["Ga", 0.1667, 0.3333, 0.2028], ["Ga", 0.3333, 0.6667, 0.2028], ["Ga", 0.3333, 0.1667, 0.2028], ["Ga", 0.5, 0.5, 0.2028], ["Ga", 0.6667, 0.8333, 0.2028], ["Ga", 0.5, 0.0, 0.2028], ["Ga", 0.6667, 0.3333, 0.2028], ["Ga", 0.8333, 0.6667, 0.2028], ["Ga", 0.8333, 0.1667, 0.2028], ["N", 0.1667, 0.6667, 0.2152], ["N", 0.3333, 1.0, 0.2152], ["N", 0.1667, 0.1667, 0.2152], ["N", 0.3333, 0.5, 0.2152], ["N", 0.5, 0.8333, 0.2152], ["N", 0.5, 0.3333, 0.2152], ["N", 0.6667, 0.6667, 0.2152], ["N", 0.8333, 1.0, 0.2152], ["N", 0.6667, 0.1667, 0.2152], ["N", 0.8333, 0.5, 0.2152], ["N", 0.0, 0.8333, 0.2152], ["N", 1.0, 0.3333, 0.2152], ["H", 0.3333, 1.0, 0.2352], ["H", 0.1667, 0.1667, 0.2352], ["H", 0.3333, 0.5, 0.2352], ["H", 0.5, 0.8333, 0.2352], ["H", 0.6667, 0.6667, 0.2352], ["H", 0.6667, 0.1667, 0.2352], ["H", 0.8333, 0.5, 0.2352], ["H", 0.0, 0.8333, 0.2352], ["H", 1.0, 0.3333, 0.2352], ["Ca", 0.5219, 0.1419, 0.8224], ["O", 0.9538, 0.4904, 0.5834], ["O", 0.1702, 0.3526, 0.5836], ["Ca", 0.3251, 0.5267, 0.6089], ["Ca", 0.6101, 0.1745, 0.8867], ["Ca", 0.9318, 0.9511, 0.7991], ["Ta", 0.255, 0.9588, 0.8871], ["O", 0.5025, 0.4983, 0.5849], ["O", 0.4408, 0.856, 0.7446], ["O", 0.8621, 0.1197, 0.7325], ["Ta", 0.4179, 0.1917, 0.7094], ["O", 0.8423, 0.5076, 0.8567], ["O", 0.9805, 0.3531, 0.8258], ["O", 0.4194, 0.7455, 0.6759], ["Ta", 0.4863, 0.3399, 0.6089], ["O", 0.8273, 0.6531, 0.9643], ["O", 0.7837, 0.0556, 0.7994], ["Ta", 0.3429, 0.6583, 0.7473], ["O", 0.6754, 0.8274, 0.5806], ["O", 0.017, 0.0062, 0.9637], ["Ca", 0.6925, 0.687, 0.6112], ["Ca", 0.9668, 0.6496, 0.7694], ["O", 0.5584, 0.9871, 0.6326], ["Ca", 0.0376, 0.4391, 0.7221], ["O", 0.7412, 0.3455, 0.9194], ["O", 0.1634, 0.644, 0.7537], ["Ca", 0.3545, 0.8501, 0.9385], ["Ca", 0.0452, 0.0743, 0.7331], ["O", 0.4124, 0.5538, 0.9191], ["O", 0.5126, 0.525, 0.9663], ["Ca", 0.9333, 0.8995, 0.8783], ["O", 0.6383, 0.6942, 0.6677], ["O", 0.39, 0.9386, 0.8024], ["Ca", 0.167, 0.8312, 0.8213], ["O", 0.163, 0.8657, 0.5841], ["Ca", 0.3904, 0.0112, 0.6068], ["O", 0.4861, 0.3686, 0.6915], ["O", 0.7156, 0.7901, 0.7794], ["O", 0.8017, 0.1294, 0.586], ["O", 0.525, 0.7475, 0.6229], ["O", 0.6159, 0.2277, 0.7118], ["Ta", 0.859, 0.1715, 0.7675], ["Ca", 0.6801, 0.6799, 0.9354], ["O", 0.8059, 0.3904, 0.6574], ["O", 0.8709, 0.8424, 0.7315], ["O", 0.4051, 0.1647, 0.7464], ["O", 0.0715, 0.0579, 0.6359], ["Ca", 0.629, 0.0288, 0.7204], ["O", 0.6551, 0.4804, 0.6252], ["O", 0.9805, 0.4949, 0.9618], ["O", 0.3844, 0.0517, 0.8594], ["O", 0.9182, 0.747, 0.6193], ["O", 0.1968, 0.3473, 0.9619], ["Ca", 0.0175, 0.8365, 0.9417], ["Ca", 0.1901, 0.1578, 0.9402], ["O", 0.7406, 0.5582, 0.7527], ["Ca", 0.0145, 0.1815, 0.6054], ["O", 0.0427, 0.5748, 0.6885], ["O", 0.3624, 0.1856, 0.9642], ["O", 0.7761, 0.9495, 0.6306], ["Ca", 0.2294, 0.7711, 0.6689], ["Ca", 0.1221, 0.6633, 0.6039], ["Ta", 0.7224, 0.9901, 0.9421], ["O", 0.3882, 0.0459, 0.6856], ["O", 0.1274, 0.0049, 0.9048], ["Ca", 0.5421, 0.1821, 0.9453], ["O", 0.3014, 0.6757, 0.5834], ["Ca", 0.1222, 0.4837, 0.7932], ["O", 0.927, 0.9831, 0.8423], ["Ca", 0.009, 0.6283, 0.8842], ["Ca", 0.2814, 0.1509, 0.6563], ["O", 0.6311, 0.0264, 0.9157], ["Ca", 0.4276, 0.5453, 0.6933], ["Ta", 0.9951, 0.4299, 0.6617], ["O", 0.5246, 0.9758, 0.5806], ["O", 0.8026, 0.9073, 0.92], ["Ta", 0.588, 0.8279, 0.6575], ["O", 0.3615, 0.6167, 0.7812], ["O", 0.0859, 0.8696, 0.7842], ["O", 0.9303, 0.3678, 0.7649], ["O", 0.264, 0.509, 0.7232], ["O", 0.1866, 0.8373, 0.9632], ["O", 0.6512, 0.8233, 0.9636], ["O", 0.4002, 0.0682, 0.9121], ["Ca", 0.6478, 0.3097, 0.7568], ["O", 0.0167, 0.3137, 0.6859], ["O", 0.2044, 0.9035, 0.6347], ["Ta", 0.0654, 0.9174, 0.6125], ["O", 0.1472, 0.5682, 0.6411], ["O", 0.8776, 0.6346, 0.9175], ["O", 0.2272, 0.7886, 0.9012], ["O", 0.8391, 0.1488, 0.9618], ["O", 0.7159, 0.2214, 0.8472], ["O", 0.6804, 0.3753, 0.9677], ["Ta", 0.3551, 0.5199, 0.9523], ["Ca", 0.5618, 0.8952, 0.7865], ["O", 0.3347, 0.6673, 0.965], ["O", 0.6903, 0.9977, 0.6786], ["Ta", 0.8293, 0.488, 0.9444], ["O", 0.5421, 0.9974, 0.9643], ["O", 0.3559, 0.3562, 0.6306], ["O", 0.6951, 0.3526, 0.8034], ["O", 0.9413, 0.2769, 0.6359], ["O", 0.0921, 0.8353, 0.8635], ["O", 0.0013, 0.99, 0.584], ["Ta", 0.8451, 0.4146, 0.8274], ["Ca", 0.7942, 0.3424, 0.6099], ["O", 0.2229, 0.1415, 0.7036], ["Ca", 0.6078, 0.1537, 0.6644], ["Ca", 0.3015, 0.9427, 0.7636], ["Ca", 0.6915, 0.5067, 0.6672], ["O", 0.4847, 0.2018, 0.6332], ["O", 0.6238, 0.3123, 0.5836], ["Ta", 0.7115, 0.7106, 0.7477], ["Ta", 0.6538, 0.9541, 0.6031], ["Ca", 0.8594, 0.1346, 0.8387], ["O", 0.3432, 0.1765, 0.5863], ["Ca", 0.9165, 0.1018, 0.6631], ["O", 0.9985, 0.5861, 0.8095], ["O", 0.0228, 0.1527, 0.7733], ["O", 0.5389, 0.6718, 0.732], ["O", 0.6597, 0.1107, 0.7628]]}, "definitions": "The barrier for holes is the channel's valence edge less the insulator's, and that for electrons is the insulator's conduction edge less the channel's. By our own rule, the glass's valence edge passes over one filled level for every 20 anions, which in oxides usually puts it 0.2 to 0.7 eV under the highest, and with nitrogen can put it further. Its conduction edge passes over up to as many empty levels that are spread over fewer than ten atoms.", "run_times": ["r²SCAN and HSE06 on the channel's crystal (4 atoms): 11 s on 16 vCPUs (Intel Xeon).", "melt, quench and vibrations of the glass with PET-MAD, 6 runs (98 atoms): 1,698 to 3,308 s each on 4 vCPUs (AMD EPYC).", "r²SCAN relaxation of the glass in the DFT code, 6 runs (98 atoms): 259 to 681 s each on 16 vCPUs (Intel Xeon).", "levels of the glass in the DFT code, once with HSE06 and twice with dielectric-dependent PBE0, 6 runs (98 atoms): 343 to 1,263 s each on 16 vCPUs (Intel Xeon).", "melt and quench of the insulator on the channel with PET-MAD, 10 runs (290 atoms): 857 to 1,846 s each on 16 vCPUs (AMD EPYC, Intel Xeon).", "r²SCAN relaxation of the stack in the DFT code, 10 runs (380 atoms): 488 to 1,270 s each on 16 vCPUs (Intel Xeon)."]}